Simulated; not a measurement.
{"formula": "K2TeS3", "space_group": "P2_1/c", "property": "Seebeck coefficient against doping and temperature", "of": {"carriers": "electrons"}, "method": {"name": "Boltzmann equation at a constant relaxation time, on HSE06's bands with spin–orbit coupling, as our own script fitted them to its levels and r²SCAN's", "program": "The DFT code and BoltzTraP2 26.3.1", "known_error": "In our only tests with gaps over 1 eV in r²SCAN, on three oxides and TiCoSb, whose gaps reach 2.2 eV, it fell short of all 14 measured coefficients, typically by a third."}, "notes": ["BoltzTraP2 interpolated the bands from 199 k-points that symmetry leaves distinct, and misses further points near the edges by about 2 meV.", "Each mass is that of one parabolic band with as many electrons and the same conductivity or Seebeck coefficient.", "While one sign of carrier conducts, the coefficient depends on how the relaxation time changes with energy, and not on its length. The second set of values has scattering in proportion to the density of states, which in doped crystals missed measurements by more, nearly always falling short, and sometimes had the wrong sign.", "The highest power factor is sought among the dopings of 10¹⁷ to 10²¹ per cm³ that give the coefficient the carriers' own sign, and leave the Fermi level within 0.5 eV of the gap.", "Doping only moves the Fermi level in the static crystal's bands, which is crude at 10²¹ per cm³. Phonon drag and polarons are left out, and whether the crystal can be so doped or so heated isn't calculated.", "The remaining notes are on the crystal's structure and ground state.", "The gap in r²SCAN+rVV10 is typically 20 to 30% too narrow, by our tests."], "caution": "Some of these results are doubtful; see the notes after them.", "structure": {"cell": {"a": 6.31, "b": 8.932, "c": 14.576, "beta": 115.59}, "sites": [["K", "4e", 0.0088, 0.1064, 0.2468], ["K", "4e", 0.3367, 0.6306, 0.584], ["Te", "4e", 0.285, 0.1741, 0.5795], ["S", "4e", 0.0762, 0.6351, 0.913], ["S", "4e", 0.1849, 0.1646, 0.9379], ["S", "4e", 0.4793, 0.1612, 0.2184]], "relaxed_in": "r²SCAN+rVV10", "starting_structure": "a measured one from the Crystallography Open Database"}, "values": {"net_doping_per_cm3": [1e+18, 1e+19, 1e+20, 1e+21], "seebeck_coefficient_microvolt_per_K": {"300 K": [-620, -422, -224, -26], "600 K": [-664, -465, -265, -52], "900 K": [-685, -486, -287, -80]}, "seebeck_coefficient_with_scattering_by_density_of_states_microvolt_per_K": {"300 K": [-619, -421, -226, -39], "600 K": [-674, -476, -276, -51], "900 K": [-688, -489, -289, -64]}, "seebeck_coefficient_by_axis_microvolt_per_K": {"best conducting": {"300 K": [-621, -423, -225, -26], "600 K": [-664, -466, -266, -52], "900 K": [-685, -486, -286, -78]}, "second": {"300 K": [-575, -376, -175, 1], "600 K": [-643, -444, -244, -98], "900 K": [-705, -507, -312, -178]}, "third": {"300 K": [-609, -410, -207, -24], "600 K": [-631, -433, -235, -108], "900 K": [-698, -500, -306, -169]}}, "conductivity_over_relaxation_time_1e18_per_ohm_m_s": {"300 K": [0.031, 0.31, 3.1, 26], "600 K": [0.029, 0.29, 2.8, 23], "900 K": [0.026, 0.26, 2.5, 20]}, "conductivity_over_relaxation_time_by_axis_1e18_per_ohm_m_s": {"best conducting": {"300 K": [0.09, 0.9, 9.0, 78], "600 K": [0.084, 0.84, 8.4, 69], "900 K": [0.075, 0.75, 7.4, 59]}, "second": {"300 K": [0.0014, 0.014, 0.13, 0.48], "600 K": [0.00096, 0.0095, 0.092, 0.57], "900 K": [0.00083, 0.0083, 0.081, 0.72]}, "third": {"300 K": [0.0012, 0.012, 0.12, 0.45], "600 K": [0.00094, 0.0093, 0.087, 0.55], "900 K": [0.00079, 0.0078, 0.076, 0.67]}}, "fermi_level_above_the_conduction_band_bottom_eV": {"300 K": [-0.13, -0.07, -0.01, 0.15], "600 K": [-0.3, -0.18, -0.06, 0.14], "900 K": [-0.49, -0.31, -0.12, 0.13]}, "conductivity_mass_in_electron_masses": {"300 K": [0.91, 0.91, 0.91, 1.1], "600 K": [0.98, 0.98, 0.99, 1.2], "900 K": [1.1, 1.1, 1.1, 1.4]}, "seebeck_mass_in_electron_masses": {"300 K": [2.7, 2.7, 2.5, 0.86], "600 K": [1.9, 1.9, 1.8, 0.89], "900 K": [1.5, 1.5, 1.4, 0.93]}, "highest_power_factor_over_relaxation_time_1e10_W_per_m_K2_s": {"300 K": 17, "600 K": 23, "900 K": 26}, "doping_at_that_power_factor_per_cm3": {"300 K": 2e+20, "600 K": 2e+20, "900 K": 3e+20}, "seebeck_coefficient_at_that_power_factor_microvolt_per_K": {"300 K": -171, "600 K": -186, "900 K": -192}, "gap_of_these_bands_eV": 3.19}, "ground_state": {"method": "r²SCAN+rVV10", "program": "dft", "energy_above_hull_meV_per_atom": 0, "magnetic_order": "none"}, "notes_on_the_results": {"notes": ["The bands are r²SCAN's, corrected by a fit to HSE06's own levels at 34 k-points. Near the edges the fit misses a point that is left out of it by about 6 meV, on average.", "The bands have a gap of 3.19 eV, against a gap of 2.57 eV in r²SCAN with spin–orbit coupling.", "Within 0.3 eV of their bottom, the conduction bands have minima at the zone-boundary point k = (0.5, 0, 0) (one valley), at the zone-boundary point k = (0.5, 0, −0.5) (one valley, 0.01 eV higher), at the zone-boundary point k = (0.5, 0.5, 0) (one valley, 0.04 eV higher) and at the zone-boundary point k = (0.5, 0, 0) (one valley, 0.29 eV higher). Here k is in the reciprocal axes of the conventional cell. Near the valence band's top the fit misses one of HSE06's own levels by 51 meV. Valleys with a barrier of under 15 meV between them count as one.", "The values without an axis are for grains of all orientations side by side. In so low a symmetry the axes are the conductivity's principal ones, which are found anew at each doping and temperature. It can conduct under 5% as well along the second and along the third as it does at best, so the coefficient there is of little use."]}, "run_times": {"this_property": ["r²SCAN single point (24 atoms, 12 k-points): 22 s on 4 vCPUs (AMD EPYC).", "r²SCAN single point (24 atoms, 48 k-points): 14 s on 16 vCPUs (AMD EPYC).", "r²SCAN single point with band energies, 5 runs (24 atoms, 12 k-points): from 9 s (bands at 10 k-points) to 18 s (bands at 43 k-points) on 16 vCPUs (AMD EPYC), summing to 62 s.", "r²SCAN+SOC single point with band energies, 7 runs (24 atoms, 12 k-points): from 11 s (bands at 8 k-points) to 2.2 min (bands at 68 k-points) on 16 vCPUs, summing to 8.9 min.", "Gaussian-process model of a hybrid's correction to the bands, 3 runs: 1 to 2 s each on 4 vCPUs (AMD EPYC), summing to 4 s.", "HSE06+SOC single point with band energies, 4 runs (24 atoms, 6 k-points, light settings): from 2.5 min (bands at 6 k-points) to 5.7 min (bands at 9 k-points) on 32 vCPUs (Intel Xeon), summing to 14 min.", "BoltzTraP2, band interpolation and Boltzmann transport (24 atoms, 30 bands, 199 irreducible k-points): 2 s on 4 vCPUs (AMD EPYC).", "BoltzTraP2, band interpolation and search for valleys (24 atoms, 30 bands, 199 irreducible k-points): 1 s on 4 vCPUs (AMD EPYC).", "Together these used 10 vCPU-hours."]}}